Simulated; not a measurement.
{"formula": "Sr2YAlTe5", "space_group": "Cmc2_1", "property": "point defect", "of": {"defect": "Mg on Al's site"}, "method": {"name": "HSE06 supercell at one k-point, with the atoms held where r²SCAN+rVV10 left them after a search in PBEsol, and corrected for its size", "program": "VASP 6.6.1, with our DFT code for the band gap and the permittivities, and pydefect 0.10.1 for the correction", "known_error": "Only two deep acceptors' levels were checked, which were 0.06 and 0.13 eV deeper than measured; it binds localised holes less deeply than our study in r²SCAN, by up to 2 eV in the widest gaps."}, "notes": ["Charges from +1 to −1 were calculated, in a supercell of 54 atoms whose images lie 11.9 Å apart. There, at one mean-value k-point, away from Γ, VASP relaxed ten defect structures with PBEsol, and then, with r²SCAN+rVV10, the best at each charge that the defect held. A relaxation stops, often at its first step in the second functional, once it is predicted to gain under 4 meV more in the first or 8 meV in the second, and that gain is counted. One that runs out of steps may have up to 50 meV left. The size correction (after Kumagai and Oba) uses a static permittivity of 13.4 to 14.5 by axis.", "This Mg has no valence electron left to give once the defect's charge is −1, so at +1 the further holes are on the host's atoms. Only the nearest neighbours are listed, so longer bonds may be left out.", "The remaining notes are on the crystal's structure and ground state.", "The gap in r²SCAN+rVV10 is typically 20 to 30% too narrow, by our tests.", "With spin–orbit coupling a gap in r²SCAN+rVV10 is usually too narrow, so it needn't be nearer the real one than the gap without."], "caution": "Some of these results are doubtful; see the notes after them.", "structure": {"cell": {"a": 4.361, "b": 19.802, "c": 13.788}, "sites": [["Sr", "4a", 0, 0.1196, 0], ["Sr", "4a", 0, 0.1237, 0.3566], ["Y", "4a", 0, 0.2044, 0.6563], ["Al", "4a", 0, 0.4393, 0.255], ["Te", "4a", 0, 0.0429, 0.6451], ["Te", "4a", 0, 0.2945, 0.0046], ["Te", "4a", 0, 0.3124, 0.3172], ["Te", "4a", 0, 0.3554, 0.6767], ["Te", "4a", 0, 0.5014, 0.4177]], "relaxed_in": "r²SCAN+rVV10", "starting_structure": "a calculated one from the Alexandria database"}, "values": {"host_band_gap_eV": 1.76, "stable_charges": [1, -1], "further_charges_may_be_stable": true, "transition_levels": [{"charges": "+1/-1", "above_valence_band_eV": 0.19, "below_conduction_band_eV": 1.57}]}, "ground_state": {"method": "r²SCAN+rVV10", "program": "our DFT code", "energy_above_hull_meV_per_atom": 9, "magnetic_order": "none"}, "notes_on_the_results": {"notes": ["VASP then ran HSE06 on three of the defect's structures and on the perfect cell, with the atoms held. Those are the states that were stable in r²SCAN or might become so, and the hybrid hasn't tested any other charge. The valence-band top is the perfect cell's highest level, moved by r²SCAN's step from its k-point to the true top, and the gap of 1.8 eV is HSE06's by our DFT code. These values leave out spin–orbit coupling, which narrows the ground state's gap by 0.24 eV.", "As the Fermi level rises through the gap, the defect's charge goes from +1 to −1. (+1/−1) lies 0.19 eV above the valence-band top and 1.57 eV below the conduction-band bottom. It takes more than one electron at once (negative U), and there the charge 0 lies 0.16 eV higher by a hydrogen-like estimate.", "Counting from the valence-band top, the study from r²SCAN+rVV10's energies, in the same gap, has (+1/0) at 0.17 eV; (0/−1) at 0.17 eV. That study's energy at a charge of 0 isn't plain r²SCAN's, whose self-interaction tends to spread a carrier. The trapped hole's energy is taken from its orbital, as calculated in the same structure without that carrier.", "At a charge of −1, it has 4 Te at 2.69 to 2.85 Å, where Al had 4 Te at 2.56 to 2.68 Å. At a charge of +1, it has 4 Te at 2.73 to 2.85 Å, where Al had 4 Te at 2.56 to 2.68 Å (of which 1 Te is now 3.53 Å away), and lies 1.4 Å off the site, and two Te have formed a bond of 2.86 Å.", "A charge of 0 came out stable in r²SCAN, and here its energy is only an estimate, so the level that skips it may be false."]}, "run_times": {"this_property": ["Our DFT code, r²SCAN single point, 2 runs (18 atoms): 27 s (20 k-points) and 69 s (80 k-points) on 4 vCPUs (AMD EPYC).", "Our DFT code, r²SCAN single point with band energies (18 atoms, 20 k-points, bands at 54 k-points): 29 s on 16 vCPUs (AMD EPYC).", "Our DFT code, r²SCAN single point with band energies, 3 runs (18 atoms): from 31 s (20 k-points, bands at 10 k-points) to 64 s (60 k-points, bands at 4 k-points) on 4 vCPUs, summing to 2.1 min.", "Our DFT code, HSE06 single point (18 atoms, 24 k-points): 4.6 min on 32 vCPUs (Intel Xeon).", "Our DFT code, r²SCAN DFPT Γ-point phonons, permittivity and Born charges with their ground state (18 atoms, 24 k-points, 162-point k-mesh for the density and further k-points of its own for the field's response): 4.7 min on 16 vCPUs (Intel Xeon).", "pydefect, finite-size charge corrections, 18 runs: 1 to 3 s each on 4 vCPUs (AMD EPYC), summing to 41 s.", "Its runs, timed or not, include those on the perfect crystal, and the semilocal search for the defect's structures."]}}